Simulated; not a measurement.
{"formula": "K3Ta2AsS11", "space_group": "Cc", "property": "relaxed structure and ground state", "method": {"name": "LAK", "program": "VASP 6.6.1", "in_general": "The crystal is relaxed with density functional theory in VASP, a plane-wave PAW code, using LAK, a meta-GGA functional, with spin. DFT starts from a learned potential's guess (PET-MAD or PET-OMat) where that lies near the starting structure, and from the starting structure too where the guess goes far. A few collinear magnetic orders are tried wherever a moment survives, and the relaxation keeps the starting symmetry unless such an order lowers it. All this is at 0 K, for perfectly ordered crystals, without zero-point energy, spin–orbit coupling, a Hubbard U or long-range dispersion forces. VASP gives the energies, forces and stresses, and our own optimiser moves the atoms and the cell, with the stress corrected for the finite cutoff."}, "values": {"volume_Å3_per_atom": 25.7, "density_g_per_cm3": 3.45, "formation_energy_eV_per_atom": -0.997, "band_gap_eV": 2.35, "least_direct_gap_eV": 2.41, "magnetic_order": "none"}, "structure": {"cell": {"a": 14.474, "b": 12.654, "c": 9.704, "beta": 100.46}, "sites": [["K", "4a", 0, 0.0657, 0], ["K", "4a", 0.1294, 0.4097, 0.762], ["K", "4a", 0.2442, 0.0674, 0.6563], ["Ta", "4a", 0.198, 0.2309, 0.2839], ["Ta", "4a", 0.3913, 0.2893, 0.1044], ["As", "4a", 0.4595, 0.1411, 0.8419], ["S", "4a", 0.0393, 0.1671, 0.6918], ["S", "4a", 0.0961, 0.3014, 0.0723], ["S", "4a", 0.1168, 0.3549, 0.426], ["S", "4a", 0.1307, 0.0806, 0.3351], ["S", "4a", 0.2029, 0.2024, 0.0318], ["S", "4a", 0.3054, 0.4555, 0.0409], ["S", "4a", 0.309, 0.4089, 0.2447], ["S", "4a", 0.3309, 0.2511, 0.4843], ["S", "4a", 0.3659, 0.166, 0.319], ["S", "4a", 0.3983, 0.3034, 0.85], ["S", "4a", 0.4111, 0.095, 0.0444]], "relaxed_in": "LAK", "starting_structure": "a measured one from the Crystallography Open Database", "before_relaxation": {"space_group": "Cc", "cell": {"a": 14.257, "b": 12.415, "c": 9.451, "beta": 100.12}, "sites": [["K", "4a", 0, 0.0671, 0], ["K", "4a", 0.1236, 0.4172, 0.7559], ["K", "4a", 0.2477, 0.0752, 0.6657], ["Ta", "4a", 0.2015, 0.2287, 0.2781], ["Ta", "4a", 0.3895, 0.2894, 0.094], ["As", "4a", 0.4659, 0.1484, 0.8279], ["S", "4a", 0.0386, 0.1686, 0.6828], ["S", "4a", 0.0967, 0.3052, 0.0686], ["S", "4a", 0.1202, 0.3489, 0.4289], ["S", "4a", 0.1321, 0.0787, 0.3321], ["S", "4a", 0.2045, 0.2043, 0.0201], ["S", "4a", 0.3028, 0.4581, 0.035], ["S", "4a", 0.3089, 0.4073, 0.2439], ["S", "4a", 0.336, 0.2475, 0.4804], ["S", "4a", 0.3691, 0.1612, 0.3073], ["S", "4a", 0.3999, 0.3108, 0.8359], ["S", "4a", 0.4057, 0.0947, 0.0237]]}}, "measured": ["Measured at 100 K: a = 14.257 Å, b = 12.415 Å, c = 9.451 Å and β = 100.12° (Bera et al., Journal of the American Chemical Society, 2008; COD 4101693). The relaxed volume is 6.1% larger. In the measured cell, the relaxed fractional coordinates put every atom within 0.18 Å of its measured place. One K atom's nearest As in the measured crystal lies at 3.78 Å, and in the relaxed one those two lie 3.99 Å apart. Either the calculation or the measurement may be at fault, since published coordinates are often much less sure than the cell."], "notes_on_the_results": {"notes": ["Relaxed K₃Ta₂AsS₁₁: space group Cc, 34 atoms in the primitive cell, 25.70 Å³ per atom, 3.45 g/cm³", "Neighbours: K1 has 10 S at 3.23 to 3.81 Å [1 more S at 4.14 Å]. K2 has 12 S at 3.31 to 4.08 Å and 1 As at 3.99 Å [1 more As at 4.41 Å]. K3 has 7 S at 3.20 to 3.65 Å and 1 As at 3.43 Å [2 more S at 3.99 to 4.10 Å]. Ta1 has 7 S (6 at 2.23 to 2.53 and 1 at 2.83 Å) [distorted TaS₇ pentagonal bipyramid]. Ta2 has 7 S at 2.23 to 2.91 Å [distorted TaS₇ pentagonal bipyramid]. As has 3 S (1 at 2.24 and 2 at 2.28 Å) and 2 K at 3.43 and 3.99 Å. S1 and S4 have 1 Ta at 2.23 Å and 4 K at 3.20 to 3.48 Å. S2, S6 and S8 have 1 S at 2.06 to 2.08 Å, 1 Ta at 2.46 to 2.49 Å (S–S–Ta 66 to 67°) and 2 K at 3.23 to 3.42 Å. S3 and S11 have 1 As at 2.28 Å, 1 Ta at 2.52 to 2.55 Å (As–S–Ta 91 to 111°) and 2 K at 3.31 to 3.49 Å. S5 has 1 S at 2.08 Å, 2 Ta at 2.49 and 2.91 Å and 3 K (1 at 3.37, 1 at 3.63 and 1 at 3.72 Å). S7 has 1 S at 2.06 Å, 2 Ta at 2.48 and 2.83 Å and 2 K at 3.38 and 3.50 Å. S9 has 1 S at 2.07 Å, 2 Ta at 2.53 and 2.68 Å and 1 K at 3.65 Å. S10 has 1 As at 2.24 Å, 1 Ta at 2.50 Å (As–S–Ta 93°) and 1 K at 3.81 Å. The shortest Ta–Ta distance is 3.63 Å and K–K 3.96 Å.", "Formation energy: −0.997 eV per atom, from bcc K (space group Im-3m), bcc Ta (space group Im-3m), grey As (space group R-3m) and orthorhombic S₈ (space group Fddd).", "Magnetism: no moments survive from a start with parallel spins.", "Band gap (LAK): 2.35 eV, indirect, from the zone-boundary point k = (1, 0, 0) to a point near k = (0.89, 0, −0.57). At their nearest, the two edges' k-points lie 0.28 Å⁻¹ apart. The least direct gap is 2.41 eV, at a point near k = (0.19, 0.71, −0.32). Here k is in the reciprocal axes of the conventional cell."]}, "run_times": {"this_calculation": ["The learned potential PET-MAD, first guess at the structure, which DFT may not use (34 atoms): 16 s on 4 vCPUs (AMD EPYC).", "VASP, LAK single point, 2 runs (34 atoms): 8.4 min (24 k-points) and 13 min (9 k-points, spin-polarised, light settings) on 16 vCPUs.", "The learned potential PET-OMat, finite-difference Hessian to precondition DFT's relaxation (34 atoms): 25 s on 4 vCPUs (AMD EPYC).", "VASP, LAK relaxation (34 atoms, 9 k-points, 5 steps): 14 min on 16 vCPUs (AMD EPYC).", "VASP, LAK single point with band energies (34 atoms, 12 k-points, bands at 171 k-points): 89 min on 16 vCPUs (AMD EPYC).", "Together these used 33 vCPU-hours."]}}